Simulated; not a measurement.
{"material": "amorphous Al₁O₀.₃₃N₀.₇₈ on 4H-SiC", "family": "amorphous insulators on GaN and silicon carbide", "design": {"channel": "4H-SiC", "host": "Al", "guest": null, "share": 0.4, "nitrogen": 0.7}, "what": "one cell of amorphous Al₁O₀.₃₃N₀.₇₈", "formula": "Al64N50O21", "method": "Quenched from the melt with the learned potential PET-MAD, which also gave the vibrations, and relaxed with its cell in r²SCAN (our DFT code). The gap with vibrations is from one snapshot, so its difference from the gap at rest is noisy. A gap is at Γ. It passes over one filled level for every 20 anions, and up to as many empty ones that are spread over fewer than ten atoms. Our DFT code is version 0.2.0, and VASP is version 6.6.1, in our patched build r10. PET-MAD gives forces in two ways, as the gradient of its energy and by a quicker direct prediction, which needn't agree with it. This cell was quenched with the gradient, and the glasses in the method's own check against measurements with the direct forces. The optical permittivity is from r²SCAN in VASP.", "check_against_measurements": {"summary": "Barriers for holes were compared with 18 photoemission values from three groups, mostly of simple oxides on GaN. A change of insulator within one group's values was 0.63 eV off, against 1.03 eV for predicting no change, but among the metal oxides alone it was hardly better than predicting no change. Barriers for electrons failed the same check (1.6 eV off, no better than no change), and oxynitrides, the interface's own dipole and the other properties are unchecked.", "properties": {"barrier for holes": {"bar": "missed, with an error in a change of 0.63 eV, where 0.5 was allowed and predicting no change gives 1.03", "least_change_taken_as_resolved": "0.65 eV"}}, "failed": {"barrier for electrons": "an error in a change of 1.63 eV, against a bar of 0.50 and 1.60 for predicting no change"}}, "known_limit": "Against 12 measured cases on GaN and SiC, ten of this method's conduction edges were within about 0.8 eV, as often high as low. MgO's was about 3 eV too low, and that of an oxide of Al and Ti 1.5 eV too high. So a change in the barrier for electrons between insulators was no better than predicting none.", "caveats": ["By our own rule, a cell is partly crystallised if its cations' strongest Bragg peak is over half a perfect crystal's. Glassy ones have 0.15 to 0.4 of it, and some lie between.", "The hybrid's gaps of these glasses can miss those of real films by about 2 eV either way. Silica's is 9.9 eV against a measured 8.9 (Afanas'ev and Stesmans, 2000), and MgO's barriers on GaN are 2.3 eV for holes and 0.1 for electrons, against a measured 1.2 and 2.8 (Supardan and colleagues, 2019)."], "quench_ps": 13.8, "partly_crystallised": false, "density_g_cm3": 2.986, "optical_permittivity_zz": 3.873, "gap_ev": {"r2scan": 2.964, "hse06": 3.745, "dielectric_dependent_pbe0": 4.547, "dielectric_dependent_pbe0_with_vibrations": 4.507}, "cations": {"Al": {"anions_around": 4.031, "median_bond_angstrom": 1.873}}, "largest_force_left_ev_angstrom": 0.031, "structure_from_learned_potential": {"lattice_angstrom": [[11.549, 0.0, 0.0], [0.0, 11.549, 0.0], [0.0, 0.0, 11.549]], "sites_fractional": [["O", 0.3813, 0.9839, 0.2726], ["O", 0.8663, 0.8776, 0.9322], ["Al", 0.3232, 0.0548, 0.6003], ["N", 0.0197, 0.0378, 0.6988], ["N", 0.0973, 0.4403, 0.3187], ["Al", 0.7062, 0.2677, 0.2109], ["O", 0.8834, 0.4833, 0.7548], ["Al", 0.0037, 0.5766, 0.7153], ["Al", 0.483, 0.4135, 0.2212], ["N", 0.9555, 0.2944, 0.4547], ["N", 0.6051, 0.6709, 0.3418], ["Al", 0.3263, 0.8488, 0.3332], ["Al", 0.7902, 0.1553, 0.9838], ["Al", 0.9088, 0.3292, 0.7797], ["N", 0.8451, 0.5175, 0.3547], ["N", 0.8308, 0.0942, 0.4123], ["Al", 0.5113, 0.4343, 0.777], ["Al", 0.6221, 0.4176, 0.4663], ["N", 0.4065, 0.3478, 0.7022], ["Al", 0.8681, 0.0707, 0.716], ["N", 0.1056, 0.2846, 0.1184], ["N", 0.6659, 0.2485, 0.0461], ["Al", 0.1583, 0.4068, 0.8164], ["N", 0.1215, 0.5559, 0.8387], ["Al", 0.8954, 0.966, 0.061], ["N", 0.488, 0.5229, 0.4909], ["O", 0.4549, 0.161, 0.8863], ["N", 0.2254, 0.359, 0.5017], ["N", 0.4122, 0.9567, 0.6921], ["Al", 0.2743, 0.7359, 0.5744], ["O", 0.2628, 0.1984, 0.2866], ["Al", 0.35, 0.2426, 0.8066], ["O", 0.0597, 0.0961, 0.2978], ["Al", 0.8943, 0.7455, 0.8555], ["N", 0.8361, 0.2225, 0.6763], ["N", 0.2599, 0.1615, 0.6993], ["Al", 0.8374, 0.5733, 0.0515], ["Al", 0.7577, 0.8127, 0.1926], ["Al", 0.1184, 0.9861, 0.3899], ["Al", 0.5123, 0.2114, 0.025], ["O", 0.7991, 0.9292, 0.702], ["Al", 0.1059, 0.1638, 0.7128], ["O", 0.1777, 0.8776, 0.3021], ["Al", 0.0035, 0.773, 0.4777], ["Al", 0.1944, 0.8918, 0.9969], ["N", 0.3669, 0.8973, 0.9735], ["Al", 0.611, 0.732, 0.8086], ["Al", 0.9572, 0.2652, 0.0751], ["Al", 0.7473, 0.9389, 0.8529], ["O", 0.4921, 0.5613, 0.1451], ["Al", 0.7321, 0.5273, 0.7382], ["N", 0.3894, 0.8088, 0.4812], ["Al", 0.3235, 0.2763, 0.592], ["Al", 0.6834, 0.0346, 0.3842], ["Al", 0.3567, 0.9994, 0.105], ["O", 0.5865, 0.1389, 0.7], ["Al", 0.156, 0.1473, 0.1734], ["N", 0.2037, 0.025, 0.0903], ["N", 0.435, 0.4852, 0.9115], ["O", 0.9307, 0.6444, 0.9556], ["Al", 0.3461, 0.101, 0.3719], ["Al", 0.6987, 0.7708, 0.4313], ["N", 0.5503, 0.5911, 0.7367], ["N", 0.0646, 0.3205, 0.7188], ["N", 0.2284, 0.5187, 0.0839], ["N", 0.3128, 0.7155, 0.7416], ["Al", 0.0645, 0.374, 0.5501], ["Al", 0.7048, 0.5534, 0.2795], ["Al", 0.5172, 0.8462, 0.9862], ["Al", 0.5161, 0.0373, 0.7912], ["O", 0.7431, 0.0164, 0.0619], ["N", 0.7028, 0.5121, 0.0011], ["Al", 0.5281, 0.7195, 0.2083], ["Al", 0.072, 0.8037, 0.2104], ["N", 0.0379, 0.6942, 0.3363], ["Al", 0.5531, 0.1495, 0.5443], ["N", 0.259, 0.6143, 0.4736], ["O", 0.4314, 0.3283, 0.0935], ["N", 0.9796, 0.5251, 0.1248], ["Al", 0.1151, 0.5729, 0.4169], ["Al", 0.226, 0.3424, 0.3381], ["O", 0.6472, 0.1222, 0.2579], ["N", 0.6209, 0.7722, 0.5792], ["N", 0.3485, 0.4459, 0.301], ["N", 0.1729, 0.8761, 0.835], ["Al", 0.5065, 0.887, 0.5617], ["Al", 0.8214, 0.225, 0.516], ["Al", 0.774, 0.7886, 0.6416], ["Al", 0.9377, 0.1815, 0.3352], ["N", 0.0159, 0.535, 0.5544], ["N", 0.7339, 0.89, 0.3318], ["N", 0.7884, 0.6594, 0.1805], ["Al", 0.5535, 0.5586, 0.9988], ["Al", 0.4169, 0.6262, 0.8274], ["O", 0.2395, 0.0258, 0.4699], ["O", 0.9342, 0.1116, 0.0433], ["Al", 0.337, 0.4793, 0.4694], ["N", 0.629, 0.399, 0.288], ["Al", 0.0714, 0.8879, 0.7101], ["N", 0.4024, 0.1692, 0.5041], ["N", 0.5953, 0.9065, 0.8542], ["Al", 0.1613, 0.7117, 0.8073], ["Al", 0.9374, 0.3937, 0.3256], ["N", 0.5965, 0.8467, 0.1318], ["N", 0.8486, 0.7337, 0.5102], ["N", 0.7167, 0.5189, 0.5702], ["O", 0.992, 0.9207, 0.4389], ["Al", 0.7225, 0.3687, 0.9468], ["N", 0.8711, 0.2791, 0.2218], ["Al", 0.8803, 0.9511, 0.3403], ["O", 0.4905, 0.0766, 0.0941], ["Al", 0.3231, 0.5779, 0.1985], ["Al", 0.6182, 0.0108, 0.1512], ["N", 0.663, 0.3797, 0.7934], ["N", 0.7623, 0.6998, 0.7768], ["Al", 0.3273, 0.4171, 0.0057], ["Al", 0.5838, 0.6108, 0.5849], ["Al", 0.6808, 0.2615, 0.6909], ["N", 0.0069, 0.7385, 0.7435], ["N", 0.5174, 0.6995, 0.9353], ["N", 0.3762, 0.716, 0.2592], ["N", 0.6591, 0.2718, 0.5247], ["O", 0.2545, 0.3241, 0.9015], ["O", 0.7837, 0.0848, 0.8498], ["O", 0.134, 0.8141, 0.5734], ["N", 0.5771, 0.007, 0.4897], ["Al", 0.1083, 0.4363, 0.1573], ["Al", 0.9273, 0.6128, 0.2538], ["N", 0.8716, 0.3024, 0.9367], ["Al", 0.4379, 0.665, 0.4088], ["Al", 0.3303, 0.8725, 0.8095], ["Al", 0.0781, 0.6147, 0.0183], ["N", 0.9223, 0.8871, 0.194], ["Al", 0.8557, 0.5677, 0.5056], ["N", 0.1232, 0.7632, 0.0643]]}, "structure_after_r2scan": {"lattice_angstrom": [[11.548, 0.006, -0.056], [0.006, 11.618, -0.181], [-0.056, -0.181, 11.457]], "sites_fractional": [["O", 0.3794, 0.9822, 0.2722], ["O", 0.867, 0.8795, 0.9318], ["Al", 0.324, 0.0544, 0.5994], ["N", 0.0182, 0.0371, 0.7011], ["N", 0.0956, 0.4403, 0.3184], ["Al", 0.706, 0.2666, 0.2124], ["O", 0.8843, 0.4821, 0.7551], ["Al", 0.0041, 0.5765, 0.717], ["Al", 0.4829, 0.4147, 0.2216], ["N", 0.9547, 0.295, 0.4557], ["N", 0.6041, 0.6711, 0.3394], ["Al", 0.325, 0.849, 0.3335], ["Al", 0.7895, 0.1554, 0.9837], ["Al", 0.9093, 0.3294, 0.781], ["N", 0.8454, 0.5167, 0.3514], ["N", 0.8318, 0.0946, 0.4114], ["Al", 0.5113, 0.4356, 0.7761], ["Al", 0.6231, 0.4167, 0.4655], ["N", 0.4048, 0.3473, 0.7039], ["Al", 0.866, 0.069, 0.7155], ["N", 0.1053, 0.2845, 0.118], ["N", 0.6652, 0.2471, 0.0457], ["Al", 0.1616, 0.4085, 0.815], ["N", 0.1232, 0.5572, 0.84], ["Al", 0.8938, 0.9678, 0.0625], ["N", 0.4892, 0.5242, 0.4885], ["O", 0.4539, 0.1599, 0.8856], ["N", 0.2261, 0.3611, 0.5012], ["N", 0.4122, 0.9578, 0.6922], ["Al", 0.274, 0.7376, 0.5749], ["O", 0.2637, 0.1991, 0.2857], ["Al", 0.3501, 0.2425, 0.8061], ["O", 0.0597, 0.0974, 0.2965], ["Al", 0.8954, 0.7459, 0.8571], ["N", 0.8361, 0.2203, 0.6767], ["N", 0.2579, 0.1629, 0.6963], ["Al", 0.8382, 0.5738, 0.0511], ["Al", 0.7595, 0.8128, 0.1932], ["Al", 0.117, 0.9871, 0.3855], ["Al", 0.5108, 0.2101, 0.026], ["O", 0.7991, 0.9265, 0.7022], ["Al", 0.1043, 0.1632, 0.7123], ["O", 0.1764, 0.8763, 0.2986], ["Al", 0.0033, 0.7762, 0.4766], ["Al", 0.1947, 0.8916, 0.9971], ["N", 0.3673, 0.895, 0.9758], ["Al", 0.6124, 0.73, 0.8122], ["Al", 0.9566, 0.265, 0.0758], ["Al", 0.7466, 0.9396, 0.8544], ["O", 0.4899, 0.5585, 0.1465], ["Al", 0.733, 0.5262, 0.737], ["N", 0.3881, 0.8092, 0.4817], ["Al", 0.3218, 0.2763, 0.5907], ["Al", 0.6839, 0.0329, 0.3854], ["Al", 0.3561, 0.9993, 0.1066], ["O", 0.5863, 0.1398, 0.7008], ["Al", 0.1553, 0.1486, 0.1717], ["N", 0.2038, 0.0261, 0.0885], ["N", 0.4344, 0.4881, 0.9108], ["O", 0.9278, 0.6444, 0.955], ["Al", 0.343, 0.101, 0.3708], ["Al", 0.6999, 0.7697, 0.4305], ["N", 0.5515, 0.5906, 0.737], ["N", 0.0643, 0.3208, 0.7183], ["N", 0.2271, 0.5182, 0.0839], ["N", 0.3139, 0.7161, 0.7438], ["Al", 0.0652, 0.3749, 0.5507], ["Al", 0.7046, 0.5534, 0.2757], ["Al", 0.5178, 0.8468, 0.9878], ["Al", 0.5182, 0.0377, 0.7905], ["O", 0.7412, 0.0174, 0.0581], ["N", 0.7014, 0.5085, 0.0105], ["Al", 0.5274, 0.722, 0.2071], ["Al", 0.0702, 0.8014, 0.2067], ["N", 0.0389, 0.6942, 0.3353], ["Al", 0.5524, 0.1489, 0.5442], ["N", 0.2593, 0.6148, 0.4727], ["O", 0.4319, 0.3293, 0.091], ["N", 0.9808, 0.525, 0.1205], ["Al", 0.1143, 0.5734, 0.4181], ["Al", 0.2253, 0.3436, 0.3355], ["O", 0.6487, 0.1212, 0.26], ["N", 0.6213, 0.7714, 0.5777], ["N", 0.3471, 0.4458, 0.2998], ["N", 0.1746, 0.8794, 0.8349], ["Al", 0.5079, 0.8871, 0.5616], ["Al", 0.8216, 0.2253, 0.5161], ["Al", 0.773, 0.7857, 0.6429], ["Al", 0.9365, 0.1811, 0.3339], ["N", 0.0162, 0.5342, 0.555], ["N", 0.7371, 0.8878, 0.336], ["N", 0.791, 0.6607, 0.1826], ["Al", 0.5534, 0.558, 0.0013], ["Al", 0.4181, 0.6272, 0.8287], ["O", 0.2383, 0.0263, 0.4674], ["O", 0.9323, 0.1115, 0.0439], ["Al", 0.3377, 0.481, 0.4688], ["N", 0.6291, 0.3985, 0.289], ["Al", 0.0706, 0.8878, 0.7124], ["N", 0.4019, 0.1673, 0.5046], ["N", 0.5944, 0.9046, 0.854], ["Al", 0.1624, 0.7147, 0.8122], ["Al", 0.9377, 0.3922, 0.3276], ["N", 0.5976, 0.8497, 0.135], ["N", 0.85, 0.7327, 0.5107], ["N", 0.7182, 0.5189, 0.5687], ["O", 0.9935, 0.9224, 0.4387], ["Al", 0.7216, 0.3671, 0.9489], ["N", 0.8702, 0.2777, 0.222], ["Al", 0.8805, 0.9522, 0.3419], ["O", 0.489, 0.0781, 0.0953], ["Al", 0.3233, 0.5771, 0.1998], ["Al", 0.6179, 0.0124, 0.1491], ["N", 0.6637, 0.3823, 0.7937], ["N", 0.7627, 0.6984, 0.7769], ["Al", 0.3293, 0.4192, 0.0048], ["Al", 0.5855, 0.6117, 0.5849], ["Al", 0.6811, 0.2606, 0.6917], ["N", 0.0087, 0.7381, 0.7472], ["N", 0.5224, 0.6988, 0.9399], ["N", 0.3763, 0.7165, 0.2584], ["N", 0.6582, 0.271, 0.525], ["O", 0.2547, 0.3253, 0.9009], ["O", 0.78, 0.0849, 0.8477], ["O", 0.1325, 0.8135, 0.5749], ["N", 0.5785, 0.0055, 0.4906], ["Al", 0.108, 0.4371, 0.1557], ["Al", 0.9285, 0.6098, 0.2537], ["N", 0.8708, 0.301, 0.9377], ["Al", 0.439, 0.6651, 0.4079], ["Al", 0.3318, 0.8742, 0.8099], ["Al", 0.0782, 0.6118, 0.0147], ["N", 0.9214, 0.8879, 0.193], ["Al", 0.8567, 0.568, 0.5046], ["N", 0.1236, 0.7621, 0.0587]]}, "run_times": ["r²SCAN and HSE06 on the channel's crystal in our DFT code (8 atoms): 8 s on 16 vCPUs (Intel Xeon).", "melt and quench of the insulator on the channel with PET-MAD, 10 runs (310 atoms): 708 to 1,739 s each on 16 vCPUs (AMD EPYC, Intel Xeon).", "r²SCAN relaxation of the stack in our DFT code, 10 runs (406 atoms): 131 to 366 s each on 16 vCPUs (AMD EPYC, Intel Xeon).", "melt, quench and vibrations of the glass with PET-MAD, on its energy's gradient, 6 runs (135 atoms): 4,483 to 4,625 s each on 4 vCPUs (AMD EPYC).", "r²SCAN relaxation of the glass in our DFT code, 6 runs (135 atoms): 66 to 176 s each on 16 vCPUs (AMD EPYC).", "levels of the glass in our DFT code, once with HSE06 and twice with dielectric-dependent PBE0, 6 runs (135 atoms): 134 to 224 s each on 16 vCPUs (AMD EPYC, Intel Xeon)."]}